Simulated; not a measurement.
{"material": "P6₃/mmc BN(0001) on Im-3m Fe(110)", "what": "A dielectric film's permittivity, and the inverse capacitance of its ideal interface, calculated in r²SCAN+rVV10", "check_against_measurements": "The interface capacitance from this method failed its check against measurements, so it is only an ideal, abrupt interface's and shouldn't be taken for a real device's. On six measured capacitors it did worse than guessing, being about 60 m²/F too low for two of amorphous Al₂O₃, for which sapphire stood in, and from 7 too low to 9 too high for the others. The permittivities were far better than guessing, but also missed the bars that were set beforehand: the static one through a few crystals with soft modes, and the electronic one narrowly.", "cell": {"method": "Both lattices are from r²SCAN+rVV10 in VASP, and the electrode is strained to fit the film. This is the pair's smallest fit, whose faces needn't be those that would grow. The learned potential PET-MAD, with D3's dispersion, relaxed 32 placings and chose the endings and how the two lie. The potential has no spin, so it held the electrode rigid, with stand-ins for any Fe or Co. r²SCAN+rVV10 in our DFT code then relaxed the stack to 0.01 eV/Å, within any symmetry that it nearly had, and with the electrode's last 3 Å held where that potential left it. In DFT the electrode started as a ferromagnet. It wasn't searched for unstable modes, and nothing tests whether the two would react.", "film": {"bulk_lattice_lengths_A": [2.502, 2.502, 6.471], "atoms": 144, "thickness_between_outer_atoms_A": 23.3, "plane_at_the_interface_before_relaxing": "9 B and 9 N"}, "electrode": {"bulk_lattice_lengths_A": [2.855, 2.855, 2.855], "atoms": 40, "thickness_between_outer_atoms_A": 7.9, "plane_at_the_interface_before_relaxing": "8 Fe", "strain_in_the_plane": "+4.9% and +0.9%"}, "shortest_distance_across": "2.12 Å, from the electrode's Fe to the film's N"}, "definitions": "The permittivity is along the film's normal. For a film of thickness t, 1/C per area is t/(ε ε₀) plus this one interface's inverse capacitance, and a capacitor's other interface adds its own. t counts from where the film would begin if all its atoms had the density of its middle, and each Å by which that plane is moved into the film adds 11.29/ε m²/F. A negative value only means that the film acts thinner than t. The added oxide thickness is the same quantity in Å of SiO₂. The electrode's imperfect screening is included. A small part of that, the Fermi level's rise within its bands, was worked out from its levels outside the program. Here t counts from 0.67 Å above the electrode's highest atom. Our DFT code's own output counts t from the input's dielectric_boundary, midway between the two sides, and lacks that small part, so it prints another value.", "with_relaxed_ions": {"method": "r²SCAN+rVV10, on 10×2 k-points with 0.15 eV of Gaussian smearing. A charged sheet over the film draws in 3×10¹² electrons per cm², and the values come from a straight line through the potential's change in the film. The ions relax in its field, at 0 K, with the film free along its normal and in shear but clamped in its plane. Constant forces cancel those that the first relaxation left.", "program": "Our DFT code (PAW, 500 eV)", "known_error": "The permittivity was a median of 4% from measurements at room temperature, on 39 crystals, but four of the five measured above 30 came out 18 to 110% too high. The inverse capacitance failed its check, and in trials on about 40 stacks a thicker film, a tighter relaxation or an electrode's finer k-mesh moved it by up to 0.8 m²/F, but for one that then fell into another structure.", "moment_of_the_cell_bohr_magnetons": 109.4, "errors_from_the_lines_bend_and_any_leak_alone": {"permittivity": 0.004, "inverse_capacitance_m2_per_F": 0.05}, "static_permittivity": 3.26, "inverse_interface_capacitance_m2_per_F": -4.5, "added_oxide_thickness_A": -1.6}, "with_frozen_ions": {"method": "r²SCAN+rVV10, on 10×2 k-points with 0.15 eV of Gaussian smearing. A charged sheet over the film draws in 3×10¹² electrons per cm², and the values come from a straight line through the potential's change in the film. The ions are frozen.", "program": "Our DFT code (PAW, 500 eV)", "known_error": "The permittivity was 5% too high on average, against 36 measured crystals. This inverse capacitance wasn't compared with measurements. A k-mesh twice as fine moved it by up to 0.3 m²/F on ten electrodes. VASP repeated it within 0.5 on five of the six stacks that had a value in both codes.", "moment_of_the_cell_bohr_magnetons": 109.4, "errors_from_the_lines_bend_and_any_leak_alone": {"permittivity": 0.003, "inverse_capacitance_m2_per_F": 0.05}, "electronic_permittivity": 2.73, "inverse_interface_capacitance_m2_per_F": -4.0, "added_oxide_thickness_A": -1.4}, "bulk_crystal": {"method": "The dielectric response of the film's bulk crystal in r²SCAN+rVV10, along the film's normal, at 0 K and in a fixed cell", "program": "our DFT code", "known_error": "Against measurements, the electronic value was 5% too high on average (41 crystals). The static one was a median of 5% off (43), but up to 60% too high where a mode is soft, and over three times too high in rutile.", "pressure_at_this_lattice_GPa": -0.4, "static_permittivity": 3.34, "electronic_permittivity": 2.77}, "structure": {"about": "As relaxed above. The first 144 atoms are the film's.", "cell_in_the_plane_A": [[2.502, 0.0], [-1.251, 19.503]], "symbols": "B N B N B N B N B N B N B N B N B N B N B N B N B N B N B N B N B N B N B N B N B N B N B N B N B N B N B N B N B N B N B N B N B N B N B N B N B N B N B N B N B N B N B N B N B N B N B N B N B N B N B N B N B N B N B N B N B N B N B N B N B N B N B N B N B N B N B N B N B N B N B N B N Fe Fe Fe Fe Fe Fe Fe Fe Fe Fe Fe Fe Fe Fe Fe Fe Fe Fe Fe Fe Fe Fe Fe Fe Fe Fe Fe Fe Fe Fe Fe Fe Fe Fe Fe Fe Fe Fe Fe Fe", "positions_A": "-0.51 1.58 39.17; 0.74 0.86 39.17; 0.74 0.86 35.88; -0.51 1.58 35.88; -0.50 1.58 32.62; 0.75 0.86 32.62; 0.76 0.86 29.37; -0.50 1.58 29.38; -0.48 1.59 26.15; 0.77 0.87 26.14; 0.78 0.86 22.93; -0.47 1.59 22.95; -0.45 1.62 19.82; 0.80 0.90 19.79; 0.82 0.89 16.64; -0.43 1.57 16.84; 0.74 3.75 39.17; -0.51 3.03 39.17; -0.51 3.03 35.89; 0.74 3.75 35.89; 0.75 3.75 32.63; -0.50 3.03 32.63; -0.50 3.03 29.38; 0.76 3.75 29.38; 0.77 3.76 26.15; -0.48 3.03 26.16; -0.47 3.03 22.96; 0.78 3.76 22.96; 0.80 3.80 19.80; -0.45 3.07 19.84; -0.43 3.00 16.88; 0.82 3.71 16.82; -0.51 5.92 39.16; 0.74 5.19 39.16; 0.74 5.19 35.88; -0.51 5.92 35.88; -0.50 5.92 32.61; 0.75 5.19 32.62; 0.76 5.19 29.37; -0.50 5.92 29.36; -0.48 5.92 26.11; 0.77 5.20 26.13; 0.78 5.20 22.91; -0.47 5.92 22.88; -0.45 5.96 19.63; 0.80 5.24 19.70; 0.83 5.09 16.42; -0.42 5.79 16.24; 0.74 8.08 39.15; -0.51 7.36 39.16; -0.51 7.36 35.87; 0.74 8.08 35.86; 0.75 8.08 32.59; -0.50 7.36 32.60; -0.50 7.36 29.33; 0.76 8.08 29.32; 0.77 8.09 26.05; -0.48 7.37 26.07; -0.47 7.37 22.80; 0.78 8.09 22.76; 0.80 8.12 19.41; -0.45 7.40 19.47; -0.40 7.23 15.93; 0.85 7.97 16.00; -0.51 10.25 39.14; 0.74 9.53 39.15; 0.74 9.53 35.86; -0.51 10.25 35.85; -0.50 10.25 32.57; 0.75 9.53 32.58; 0.76 9.53 29.30; -0.50 10.25 29.29; -0.48 10.26 25.99; 0.77 9.53 26.00; 0.78 9.53 22.69; -0.47 10.25 22.66; -0.45 10.29 19.28; 0.80 9.56 19.31; 0.86 9.44 15.89; -0.39 10.18 16.00; 0.74 12.42 39.14; -0.51 11.70 39.14; -0.51 11.69 35.85; 0.74 12.42 35.85; 0.75 12.42 32.57; -0.50 11.69 32.57; -0.50 11.69 29.28; 0.76 12.42 29.27; 0.77 12.42 25.97; -0.48 11.70 25.97; -0.47 11.70 22.63; 0.78 12.42 22.62; 0.80 12.46 19.23; -0.45 11.73 19.24; -0.41 11.66 15.90; 0.83 12.41 16.03; -0.51 14.58 39.14; 0.74 13.86 39.14; 0.74 13.86 35.85; -0.51 14.58 35.85; -0.50 14.58 32.57; 0.75 13.86 32.57; 0.76 13.86 29.28; -0.50 14.58 29.29; -0.48 14.59 25.99; 0.77 13.87 25.97; 0.78 13.87 22.64; -0.47 14.59 22.65; -0.45 14.63 19.27; 0.80 13.91 19.25; 0.80 13.88 15.89; -0.46 14.63 15.99; 0.74 16.75 39.15; -0.51 16.03 39.15; -0.51 16.03 35.86; 0.74 16.75 35.86; 0.75 16.75 32.59; -0.50 16.03 32.58; -0.50 16.03 29.31; 0.76 16.75 29.32; 0.77 16.76 26.04; -0.48 16.04 26.02; -0.47 16.03 22.71; 0.78 16.76 22.75; 0.80 16.80 19.40; -0.45 16.08 19.34; -0.46 16.10 15.88; 0.79 16.84 15.99; -0.51 18.92 39.16; 0.74 18.20 39.16; 0.74 18.20 35.87; -0.51 18.92 35.88; -0.50 18.92 32.61; 0.75 18.20 32.60; 0.76 18.20 29.34; -0.50 18.92 29.36; -0.48 18.92 26.11; 0.77 18.20 26.09; 0.78 18.20 22.83; -0.47 18.92 22.87; -0.45 18.96 19.63; 0.80 18.24 19.54; 0.81 18.31 15.97; -0.44 19.03 16.19; 1.19 7.49 6.00; -0.45 8.71 7.95; 1.17 7.48 9.90; -0.56 8.73 11.84; 0.91 7.70 13.86; 0.41 9.93 6.00; 1.27 11.14 7.95; 0.37 9.92 9.89; 1.24 11.16 11.84; -0.24 10.10 13.84; -0.37 12.36 6.00; 0.49 13.58 7.95; -0.38 12.36 9.89; 0.49 13.59 11.82; -1.69 12.40 13.91; 1.35 14.80 6.00; -0.29 16.02 7.95; 1.37 14.81 9.88; -0.20 16.00 11.82; 1.88 14.68 13.82; 0.57 17.24 6.00; -1.08 18.46 7.95; 0.58 17.25 9.90; -1.07 18.39 11.89; 0.74 17.05 13.85; 1.03 0.17 6.00; 1.89 1.39 7.95; 1.02 0.18 9.95; 1.85 1.32 11.99; 0.89 -0.09 13.95; 0.25 2.61 6.00; 1.11 3.83 7.95; 0.25 2.61 9.98; 1.16 3.90 11.96; 0.28 2.64 13.74; 1.97 5.05 6.00; 0.33 6.27 7.95; 1.99 5.05 9.94; 0.29 6.34 11.90; 2.02 5.30 13.93"}, "run_times": ["structure search with the learned potential PET-MAD and D3 (184 atoms): 646 s on 16 vCPUs (AMD EPYC).", "r²SCAN+rVV10 relaxation of the stack in our DFT code (184 atoms): 1,366 s on 32 vCPUs (AMD EPYC).", "r²SCAN+rVV10 gating of the stack with frozen ions in our DFT code (184 atoms): 1,252 s on 32 vCPUs (AMD EPYC).", "r²SCAN+rVV10 gating of the stack with relaxed ions in our DFT code (184 atoms): 3,458 s on 60 vCPUs (Intel Xeon).", "r²SCAN+rVV10 dielectric response of the bulk crystal in our DFT code (4 atoms): 15 s on 16 vCPUs (AMD EPYC)."]}